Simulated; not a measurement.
{"material": "HfO2 with Mg on 3.12% of the cation sites and compensating vacancies on 1.56% of the O sites, stress-free", "series": ["Fluorite oxides with 1 Mg on cation sites and 1 anion vacancy, in a cell of 32 formula units, stress-free: the host changes", "HfO2 with 1 X on cation sites and 1 anion vacancy, in a cell of 32 formula units, stress-free: the element X changes", "HfO2 with n Mg on cation sites and n anion vacancies, in a cell of 32 formula units, stress-free: the number n changes"], "method": "Plane-wave PAW DFT in our DFT code, with static nuclei, in a neutral periodic cell of 32 formula units, Hf31MgO63. Structures were searched with the learned potential PET-MAD, which also proposed the steps, and relaxed on r²SCAN+rVV10's forces at the k-point (¼, ¼, ¼). Values in r²SCAN, PBEsol and LDA are each relaxed again in that functional, on its own lattice, and HSE06's are single points on the r²SCAN+rVV10 structures. Energies, gaps and charges are taken on four k-points that include Γ, after a search for lower electronic states, which also tries spin in the main method, and in the others if the gap is narrow. A gap is between the last filled and the first empty level there, a defect's included. The smooth cutoff is centred at 570 eV, or 510 eV in HSE06. The cell's edges are free and its angles held, but for the monoclinic phase's own. The polar phase's long axis is a, its polar and spacer layers alternate along b, and its polar axis is c. Space groups are those of the pure oxides. Each phase was tested for a plateau by relaxing its atoms further, towards 0.001 eV/Å, and then its cell if they moved, and any fall of over 0.5 meV per formula unit was kept. The cations are in one fixed quasi-random arrangement. Coordinations are Hoppe's effective ones, with their weighted bond lengths. PET-MAD tried each compensating vacancy or guest anion on each site in turn, separately in each stress-free phase. The search for the tetragonal phase leans against forms in which Hf and Zr lose their eighth bond, and of two searches for a sevenfold phase, one that keeps it whole is preferred to one that half collapses. Two cells' levels are lined up by the mean electrostatic potential at their O atoms. There is no vibrational, surface or interface energy.", "known_errors": ["The checks against measurements give mean differences, for r²SCAN+rVV10 unless another method is named. Our marks were set beforehand. A value's is in brackets, and changes between compositions or stresses have to be within 50% of their size, with 80% going the right way.", "The polar phase's lattice constants, against measured ones of HfO2 with Ce, Y or Zr and of ZrO2: 0.6% off on 16 values (mark 1%). This met our marks.", "The HSE06 gap, against a film of Hf0.5Zr0.5O2: 6% too high on 1 value (mark 10%). This met our marks.", "The tetragonal phase's energy over the monoclinic's at 0 K, against the heats of that change in hot HfO2 and ZrO2: 28% too high on 2 values (mark 30%); the change is 98% off. This missed our marks.", "Whether the dopants with which one lab found a high remanent polarisation (Y, La, Sr, Ba, Nd, Sm and Er) favour polar over monoclinic HfO2, at 6.25%, more than those with a low one (Al, Ga, In, Mg, Co and Ni): 42 of 42 pairs go the right way. This met our marks. The order within either group wasn't tested.", "Which way HfO2's phases move with more Y, Sr, Ba, Mg or Ce, against experiment: 5 of 6 go the right way. This met our marks. The wrong one is Mg's.", "Other dopants weren't checked, nor the effects of vacancies or strain.", "VASP's r²SCAN+rVV10 differs by 6% on 23 energies (of 36 meV per formula unit on average).", "In undoped crystals, on 33 energies (of 47 meV per formula unit on average), the differences from the RPA are 6% for r²SCAN+rVV10, 33% for r²SCAN, 13% for PBEsol, 35% for LDA and 50% for HSE06.", "A doped cell's stress-free phases are searched twice, the second time harder. So a lower form may remain.", "Another quasi-random arrangement of the dopants changed 84 energies between phases by 24% on average, and 28 meV per formula unit at most."], "doubts": ["Some of these results are doubtful; see the notes after them."], "energy_over_the_polar_phase_meV_per_formula_unit": {"monoclinic (P2₁/c)": {"r²SCAN+rVV10": -45.4, "r²SCAN": -62.0, "PBEsol": -60.4, "LDA": -49.5, "HSE06": -70.3, "methods_agree_on_the_sign": "yes"}, "antipolar orthorhombic (Pbca)": {"r²SCAN+rVV10": -16.3, "r²SCAN": -12.8, "PBEsol": -13.5, "LDA": -15.2, "HSE06": -10.4, "methods_agree_on_the_sign": "yes"}, "tetragonal (P4₂/nmc)": {"r²SCAN+rVV10": 60.8, "PBEsol": 56.1, "LDA": 49.1, "HSE06": 56.9, "methods_agree_on_the_sign": "yes among these, but there is no value in r²SCAN"}, "non-polar orthorhombic (Pbcn)": {"r²SCAN+rVV10": 78.8, "r²SCAN": 35.4, "PBEsol": 74.6, "LDA": 131.8, "HSE06": 12.5, "methods_agree_on_the_sign": "yes"}}, "lowest_of_these": {"r²SCAN+rVV10": "monoclinic", "r²SCAN": "monoclinic", "PBEsol": "monoclinic", "LDA": "monoclinic", "HSE06": "monoclinic"}, "changes": {"from": "HfO2, stress-free", "the monoclinic (P2₁/c) phase's energy over the polar phase's, in meV per formula unit": {"r²SCAN+rVV10": -1.2, "r²SCAN": -0.3, "PBEsol": 0.4, "LDA": 0.1, "HSE06": -1.0, "methods_agree_on_the_sign": "too close to tell"}, "the antipolar orthorhombic (Pbca) phase's energy over the polar phase's, in meV per formula unit": {"r²SCAN+rVV10": 3.5, "r²SCAN": 3.2, "PBEsol": 3.2, "LDA": 3.4, "HSE06": 3.0, "methods_agree_on_the_sign": "yes"}, "the tetragonal (P4₂/nmc) phase's energy over the polar phase's, in meV per formula unit": {"r²SCAN+rVV10": -20.5, "PBEsol": -19.2, "LDA": -19.2, "HSE06": -20.3, "methods_agree_on_the_sign": "yes among these, but there is no value in r²SCAN"}, "the non-polar orthorhombic (Pbcn) phase's energy over the polar phase's, in meV per formula unit": {"r²SCAN+rVV10": 12.9, "r²SCAN": 15.0, "PBEsol": 12.0, "LDA": 8.8, "HSE06": 16.6, "methods_agree_on_the_sign": "yes"}, "the polar phase's gap, in eV": {"r²SCAN+rVV10": -0.79, "r²SCAN": -0.7, "PBEsol": -0.61, "LDA": -0.65, "HSE06": -0.77, "methods_agree_on_the_sign": "yes"}, "the polar phase's last filled and first empty levels, in eV": {"HSE06": [0.03, -0.74]}}, "phases": {"polar orthorhombic (Pca2₁)": {"search": "PET-MAD relaxed 91 starts, of which 91 kept this phase, and r²SCAN+rVV10 refined 8.", "r²SCAN+rVV10": {"a_b_c_A": [5.223, 5.015, 5.055], "volume_per_cation_site_A3": 33.1, "by_element": {"Mg": {"coordination": 5.6, "bond_A": 2.105, "bader_charge_e": 1.77}, "Hf": {"coordination": 6.7, "bond_A": 2.128, "bader_charge_e": 2.73}, "O": {"coordination": 3.4, "bond_A": 2.127, "bader_charge_e": -1.37}}, "mean_anion_shifts_from_fluorite_A": {"tetragonal_along_a": 0.341, "polar_along_c": 0.274, "antipolar_along_c": 0.276}, "rms_shift_from_the_pure_phase_A": 0.08}, "r²SCAN": {"a_b_c_A": [5.239, 5.028, 5.07]}, "PBEsol": {"a_b_c_A": [5.221, 5.015, 5.053]}, "LDA": {"a_b_c_A": [5.174, 4.975, 5.009]}, "gap_eV": {"r²SCAN+rVV10": 4.19, "r²SCAN": 4.28, "PBEsol": 3.77, "LDA": 3.72, "HSE06": 5.37}, "lowest_sites_found": [{"what": "anion vacancy", "bonded_sites": ["Hf", "Hf", "Mg"], "nearest_dopant_A": 2.0}]}, "monoclinic (P2₁/c)": {"search": "PET-MAD relaxed 91 starts, of which 91 kept this phase, and r²SCAN+rVV10 refined 4.", "r²SCAN+rVV10": {"a_b_c_A": [5.263, 5.096, 5.173], "angles_deg": [90.0, 90.0, 99.4], "volume_per_cation_site_A3": 34.22, "by_element": {"Mg": {"coordination": 5.8, "bond_A": 2.117, "bader_charge_e": 1.77}, "Hf": {"coordination": 6.7, "bond_A": 2.122, "bader_charge_e": 2.72}, "O": {"coordination": 3.4, "bond_A": 2.123, "bader_charge_e": -1.37}}}, "r²SCAN": {"a_b_c_A": [5.292, 5.118, 5.173], "angles_deg": [90.0, 90.0, 99.6]}, "PBEsol": {"a_b_c_A": [5.271, 5.102, 5.168], "angles_deg": [90.0, 90.0, 99.7]}, "LDA": {"a_b_c_A": [5.216, 5.053, 5.133], "angles_deg": [90.0, 90.0, 99.6]}, "gap_eV": {"r²SCAN+rVV10": 4.43, "r²SCAN": 4.52, "PBEsol": 3.97, "LDA": 3.92, "HSE06": 5.6}, "last_filled_and_first_empty_levels'_shifts_from_the_polar_phase_eV": {"HSE06": [0.03, 0.26]}, "lowest_sites_found": [{"what": "anion vacancy", "bonded_sites": ["Hf", "Hf", "Mg"], "nearest_dopant_A": 2.1}]}, "antipolar orthorhombic (Pbca)": {"search": "PET-MAD relaxed 91 starts, of which 91 kept this phase, and r²SCAN+rVV10 refined 13.", "r²SCAN+rVV10": {"a_b_c_A": [5.212, 4.99, 5.059], "volume_per_cation_site_A3": 32.89, "by_element": {"Mg": {"coordination": 5.9, "bond_A": 2.127, "bader_charge_e": 1.77}, "Hf": {"coordination": 6.8, "bond_A": 2.13, "bader_charge_e": 2.73}, "O": {"coordination": 3.4, "bond_A": 2.128, "bader_charge_e": -1.37}}}, "r²SCAN": {"a_b_c_A": [5.222, 5.004, 5.074]}, "PBEsol": {"a_b_c_A": [5.211, 4.989, 5.057]}, "LDA": {"a_b_c_A": [5.169, 4.947, 5.013]}, "gap_eV": {"r²SCAN+rVV10": 4.3, "r²SCAN": 4.4, "PBEsol": 3.87, "LDA": 3.82, "HSE06": 5.47}, "last_filled_and_first_empty_levels'_shifts_from_the_polar_phase_eV": {"HSE06": [-0.09, 0.02]}, "lowest_sites_found": [{"what": "anion vacancy", "bonded_sites": ["Hf", "Hf", "Mg"], "nearest_dopant_A": 2.0}]}, "tetragonal (P4₂/nmc)": {"search": "PET-MAD relaxed 91 starts, of which 91 kept this phase, and r²SCAN+rVV10 refined 12.", "r²SCAN+rVV10": {"a_b_c_A": [5.162, 5.054, 5.052], "volume_per_cation_site_A3": 32.95, "by_element": {"Mg": {"coordination": 4.8, "bond_A": 2.074, "bader_charge_e": 1.77}, "Hf": {"coordination": 6.6, "bond_A": 2.132, "bader_charge_e": 2.74}, "O": {"coordination": 3.3, "bond_A": 2.132, "bader_charge_e": -1.37}}, "rms_shift_from_the_pure_phase_A": 0.18, "share_of_Hf_and_Zr_with_eight_bonds_of_those_that_vacancies_allow": 0.77}, "PBEsol": {"a_b_c_A": [5.157, 5.054, 5.051]}, "LDA": {"a_b_c_A": [5.088, 5.004, 5.003]}, "gap_eV": {"r²SCAN+rVV10": 4.87, "PBEsol": 4.36, "LDA": 4.31, "HSE06": 6.03}, "last_filled_and_first_empty_levels'_shifts_from_the_polar_phase_eV": {"HSE06": [-0.08, 0.58]}, "lowest_sites_found": [{"what": "anion vacancy", "bonded_sites": ["Hf", "Hf", "Hf", "Mg"], "nearest_dopant_A": 2.1}]}, "non-polar orthorhombic (Pbcn)": {"search": "PET-MAD relaxed 91 starts, of which 91 kept this phase, and r²SCAN+rVV10 refined 6.", "r²SCAN+rVV10": {"a_b_c_A": [5.697, 4.905, 5.204], "volume_per_cation_site_A3": 36.36, "by_element": {"Mg": {"coordination": 4.9, "bond_A": 2.034, "bader_charge_e": 1.76}, "Hf": {"coordination": 5.8, "bond_A": 2.077, "bader_charge_e": 2.73}, "O": {"coordination": 2.9, "bond_A": 2.077, "bader_charge_e": -1.37}}}, "r²SCAN": {"a_b_c_A": [5.729, 4.906, 5.223]}, "PBEsol": {"a_b_c_A": [5.699, 4.909, 5.201]}, "LDA": {"a_b_c_A": [5.596, 4.902, 5.137]}, "gap_eV": {"r²SCAN+rVV10": 4.32, "r²SCAN": 4.4, "PBEsol": 4.01, "LDA": 4.06, "HSE06": 5.53}, "last_filled_and_first_empty_levels'_shifts_from_the_polar_phase_eV": {"HSE06": [-0.32, -0.16]}, "lowest_sites_found": [{"what": "anion vacancy", "bonded_sites": ["Hf", "Hf", "Mg"], "nearest_dopant_A": 2.0}]}}, "r²SCAN+rVV10_structure_of_the_polar_phase": {"cell_A": [[10.446, 0.0, 0.0], [0.0, 10.031, 0.0], [0.0, 0.0, 10.109]], "fractional_positions": {"Mg": "0.0292 0.0292 0.0140", "Hf": "0.0170 0.0086 0.4974; 0.9852 0.2393 0.2469; 0.9851 0.2387 0.7508; 0.0159 0.5119 0.0018; 0.0176 0.5044 0.4958; 0.9850 0.7438 0.2507; 0.9896 0.7333 0.7330; 0.2314 0.0095 0.2490; 0.2277 0.0087 0.7548; 0.2653 0.2408 0.9984; 0.2667 0.2391 0.5000; 0.2339 0.5096 0.2482; 0.2340 0.5063 0.7512; 0.2625 0.7473 0.9983; 0.2677 0.7426 0.4996; 0.5175 0.0105 0.9989; 0.5177 0.0095 0.4993; 0.4833 0.2405 0.2501; 0.4838 0.2387 0.7482; 0.5106 0.5052 0.0017; 0.5165 0.5081 0.5016; 0.4814 0.7418 0.2512; 0.4820 0.7423 0.7500; 0.7376 0.0118 0.2453; 0.7375 0.0101 0.7480; 0.7700 0.2386 0.9983; 0.7676 0.2405 0.4993; 0.7342 0.5045 0.2528; 0.7335 0.5074 0.7543; 0.7484 0.7362 0.0109; 0.7645 0.7412 0.5003", "O": "0.1370 0.1518 0.1291; 0.1178 0.1461 0.3762; 0.1324 0.1425 0.6244; 0.1238 0.1559 0.8735; 0.0648 0.4142 0.1806; 0.1852 0.4094 0.4291; 0.0672 0.4098 0.6790; 0.1853 0.4160 0.9347; 0.1313 0.6489 0.1232; 0.1180 0.6448 0.3740; 0.1341 0.6425 0.6215; 0.1111 0.6467 0.8718; 0.0667 0.9121 0.1902; 0.1859 0.9115 0.4328; 0.0644 0.9086 0.6779; 0.1658 0.9059 0.9270; 0.3849 0.1048 0.1234; 0.3681 0.1045 0.3744; 0.3832 0.1040 0.6244; 0.3685 0.1022 0.8748; 0.3182 0.3415 0.1806; 0.4353 0.3382 0.4329; 0.3169 0.3389 0.6811; 0.4341 0.3380 0.9281; 0.3810 0.6062 0.1254; 0.3671 0.6047 0.3755; 0.3835 0.6048 0.6257; 0.3626 0.6077 0.8758; 0.3175 0.8416 0.1788; 0.4346 0.8398 0.4307; 0.3147 0.8391 0.6823; 0.4327 0.8423 0.9301; 0.6333 0.1452 0.1232; 0.6191 0.1443 0.3730; 0.6332 0.1453 0.6235; 0.6184 0.1444 0.8739; 0.5657 0.4093 0.1820; 0.6840 0.4099 0.4321; 0.5679 0.4112 0.6838; 0.6859 0.4149 0.9347; 0.6275 0.6408 0.1304; 0.6162 0.6451 0.3776; 0.6348 0.6445 0.6289; 0.6098 0.6432 0.8792; 0.5715 0.9058 0.1749; 0.6855 0.9097 0.4275; 0.5681 0.9097 0.6795; 0.6943 0.9092 0.9290; 0.8832 0.1085 0.1230; 0.8689 0.1036 0.3733; 0.8835 0.1051 0.6221; 0.8682 0.1067 0.8714; 0.8171 0.3397 0.1802; 0.9335 0.3381 0.4287; 0.8154 0.3400 0.6802; 0.9306 0.3496 0.9245; 0.8786 0.6052 0.1243; 0.8661 0.6049 0.3753; 0.8838 0.5997 0.6240; 0.8669 0.6399 0.8772; 0.8210 0.8422 0.1714; 0.9343 0.8364 0.4336; 0.8209 0.8395 0.6827"}}, "notes_on_the_results": {"doubts": ["In r²SCAN, the tetragonal phase relaxed to a structure nearer to the polar phase. It ended 0.08 Å rms from the pure polar phase, with 0 atoms over 0.7 Å from its sites, and 5% of the way to the antipolar phase."]}, "run_times": ["one phase's search with PET-MAD, and its r²SCAN+rVV10 relaxations in our DFT code, 5 runs (95 atoms): 520 to 981 s each on 4 vCPUs (AMD EPYC).", "one phase's search with PET-MAD, and its r²SCAN+rVV10 relaxations in our DFT code, 5 runs (95 atoms): 533 to 1,106 s each on 8 vCPUs (AMD EPYC).", "tighter r²SCAN+rVV10 relaxations of the phases in our DFT code, 5 runs (95 atoms): 55 to 85 s each on 8 vCPUs (AMD EPYC).", "r²SCAN+rVV10 single points in our DFT code, with a search for lower electronic states and Bader charges (95 atoms): 1,272 s on 8 vCPUs (AMD EPYC).", "the phases, bands and saddle relaxed again in r²SCAN, in our DFT code, with steps from PET-MAD (95 atoms): 2,549 s on 4 vCPUs (AMD EPYC).", "tighter r²SCAN relaxations of the phases in our DFT code (95 atoms): 454 s on 8 vCPUs (AMD EPYC).", "r²SCAN single points in our DFT code, with a search for lower electronic states (95 atoms): 536 s on 16 vCPUs (Intel Xeon 6975P-C).", "the phases, bands and saddle relaxed again in PBEsol, in our DFT code, with steps from PET-MAD (95 atoms): 1,380 s on 4 vCPUs (AMD EPYC).", "tighter PBEsol relaxations of the phases in our DFT code (95 atoms): 252 s on 8 vCPUs (AMD EPYC).", "PBEsol single points in our DFT code, with a search for lower electronic states (95 atoms): 145 s on 8 vCPUs (AMD EPYC).", "the phases, bands and saddle relaxed again in LDA, in our DFT code, with steps from PET-MAD (95 atoms): 2,130 s on 4 vCPUs (AMD EPYC).", "tighter LDA relaxations of the phases in our DFT code (95 atoms): 242 s on 8 vCPUs (AMD EPYC).", "LDA single points in our DFT code, with a search for lower electronic states (95 atoms): 146 s on 8 vCPUs (AMD EPYC).", "HSE06 single points in our DFT code, with a search for lower electronic states (95 atoms): 84 s on one H200.", "r²SCAN+rVV10 single points in our DFT code, with a search for lower electronic states (95 atoms): 109 s on 16 vCPUs (AMD EPYC).", "HSE06 single points in our DFT code, with a search for lower electronic states (95 atoms): 99 s on one H100."]}